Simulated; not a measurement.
{"formula": "Zr3Pt2AuAl3", "space_group": "P-62m", "property": "optical response and colour of a metal", "method": {"name": "r²SCAN", "program": "dft", "known_error": "In our tests on 21 metals, its reflectance near 633 nm missed the measured one by 4 percentage points in the median, but by 19 to 28 in copper, TiN and AuAl₂, and in an earlier test by 38 in VN."}, "notes": ["The spectrum is that of independent particles, without local fields or spin–orbit coupling. The free electrons' damping isn't calculated, but taken as 0.1 eV. The transitions between bands are smeared by 0.1 eV, and their lifetimes, which would smooth peaks and dips, are left out.", "A reflectance is a flat surface's at normal incidence, and the colour is that of its mirror reflection in daylight. They and ε are means over polarisations. The film is free-standing and has that mean ε, and the sunlight is AM1.5G. The sphere is far smaller than the wavelength, and a value for a range is a mean over photon energy. The dip is the lowest clear local minimum from 390 to 750 nm, and its place is only rough.", "The lowest plasmon is taken as the first energy at which ε₁ rises through zero with an ε₂ under 2, or under 5 if that zero is sharp. The strongest peak of energy loss can lie far higher. Over 8 eV ε₁ often grazes zero, so the plasmon can be many eV wide, and another zero could have counted. Its energy hasn't been tested against measurement."], "structure": {"cell": {"a": 6.841, "c": 4.006}, "sites": [["Zr", "3f", 0.4202, 0, 0], ["Pt", "2d", "1/3", "2/3", 0.5], ["Au", "1a", 0, 0, 0], ["Al", "3g", 0.7463, 0, 0.5]], "relaxed_in": "r²SCAN", "starting_structure": "a calculated one from the Open Quantum Materials Database"}, "values": {"unscreened_plasma_energy_of_free_electrons_eV": 2.76, "least_unscreened_plasma_energy_over_polarisations_eV": 2.02, "polarisation_of_plasmon_and_onset": "along c", "lowest_plasmon_eV": 16.44, "interband_onset_eV": null, "reflectance_percent": {"450 nm": 56, "550 nm": 55, "633 nm": 55, "650 nm": 56}, "permittivity_at_633_nm": {"ε1": 1.1, "ε2": 24}, "dip_in_reflectance": {"wavelength_nm": 600, "reflectance_percent": 54}, "interband_ε2": {"0.5 eV": 47, "0.75 eV": 31, "1 eV": 31, "1.25 eV": 33, "1.5 eV": 34, "2 eV": 23, "3 eV": 14, "5 eV": 10}, "colour_CIELAB": {"L*": 79, "a*": -1, "b*": -1, "C*": 2}, "sunlight_absorbed_by_an_opaque_piece_percent": 43, "daylight_through_a_10_nm_film_percent": 18, "width_of_hyperbolic_range_eV": 0.0, "absorption_of_a_small_sphere_in_water_um2_per_um3": {"400 to 700 nm": 14, "700 to 1350 nm": 3.9}, "mean_interband_ε2_from_800_to_2500_nm": 33}, "ground_state": {"method": "r²SCAN", "program": "dft", "energy_above_hull_meV_per_atom": 47, "magnetic_order": "none"}, "notes_on_the_results": {"notes": ["The free electrons' plasma energy is 2.76 eV (2.0 across c and 3.8 along c). The plasmon is given for light polarised along c, where the crystal conducts best. That polarisation's ε₁ first rises through zero at 0.76 eV, but with an ε₂ of 30 that is too damped to count as a plasmon. The lowest zero that is sharp, or has little loss, is the plasmon at 16.44 eV.", "Up to 8 eV, the mean ε₂ of the transitions between bands has local peaks of 11 at 4.7 eV and 7.8 at 7.2 eV. For light polarised along c, the ε₂ of the transitions between bands is already over 1 at 0.3 eV, the lowest energy that is looked at, so no onset is given. A clear window, in which it stays under 1 just above the plasmon, is looked for only where the plasmon lies under 5 eV.", "At 633 nm, depending on the polarisation, it reflects 58% across c and 50% along c, a contrast of 8 points.", "Between 0.5 and 5 eV, a small sphere of it in water absorbs with its most prominent peak at 3.85 eV, where its cross-section for each volume is 41 μm² per μm³ and ε is −0.78 + 7.8i for the polarisation that absorbs most. The sphere's plasmon needs ε₁ near −3.5 and a small ε₂.", "From 6.39 eV to 7.03 eV, ε₁ is negative for one polarisation and positive for another, and that is the widest of several such stretches. But to count as hyperbolic it has to be larger in size than ε₂ in both, and no such range is 0.05 eV wide. Within that stretch it comes nearest at 6.76 eV, where ε is 0.59 + 6.6i across c and −0.77 + 7.5i along c."]}, "run_times": {"this_property": ["r²SCAN single point with independent-particle optics (9 atoms, 539 k-points, 124 bands, k·p interpolation between the k-points): 84 s on 4 vCPUs (AMD EPYC)."]}}